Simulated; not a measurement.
{"formula": "Ti3NbO8", "space_group": "C2/m", "property": "orbital make-up of the electronic states", "method": {"name": "r²SCAN+U (U = 1.4 eV on Ti), with Löwdin's projections of the states", "program": "our DFT code", "known_error": "In our tests on eleven compounds of Cr to Ni, VASP's U, which acts on other orbitals than our DFT code's, gave the d states 1 to 9 points more of the valence edge, in one made the lowest empty state another band's, and moved the d states' centre up by up to 0.4 eV and the anion's p down by up to 0.6 in the five where those were compared, while another choice of orbitals often changes a share by 10 to 60% of itself."}, "notes": ["Our DFT code projects the states on free atoms' orbitals, made orthogonal by Löwdin's method, and our own script averages over energy, so counts and shares are approximate.", "A shell's centre is the mean energy of the middle 80% of its filled states, over all its element's atoms, and its marks are the means around their 10% and 90% points. Its count includes its share of the bonds, so a formally empty shell has one too.", "What a shell has below the lowest energy that is counted, as in the 2s bands of N, O and F, is left out, so its count can be short.", "Energies are from the valence-band top, and states are counted down to −12 eV. A shell may have gaps between its marks, so its centre is a mean and needn't be a level. Weight in a distant band can pull a mark far out, and the centre too.", "The U lowers the filled states of the shell that it acts on and raises the empty ones, so these figures depend on its size.", "The shares of the highest filled and the lowest empty state are means over any states that are degenerate with them. Those within 0.3 eV can differ, since a flatter band nearby can outweigh that state.", "The rest of the states lies in shells that aren't named, such as most elements' outer s, or in no orbital, as between the atoms. Most metals' empty p shells aren't projected on, so their neighbours' counts and shares take in part of that weight.", "The remaining notes are on the crystal's structure and ground state.", "r²SCAN+U can choose the wrong magnetic order, or give one to a crystal that really has none.", "A U can give moments to a compound with one d electron that really has none, as it does the metal SrVO₃, and VO₂, whose ions really pair."], "caution": "The crystal's structure or ground state is in some doubt; see the notes after the results.", "values": {"filled_shells": {"Ti 3d": {"electrons_per_atom": 1.9, "centre_eV": -5.16, "lower_mark_eV": -7.0, "upper_mark_eV": -0.9}, "Nb 4d": {"electrons_per_atom": 2.5, "centre_eV": -6.2, "lower_mark_eV": -7.4, "upper_mark_eV": -3.7}, "O 2p": {"electrons_per_atom": 4.9, "centre_eV": -4.88, "lower_mark_eV": -6.9, "upper_mark_eV": -3.1}}, "shares_within_0.3_eV_of_the_valence_band_top_percent": {"Ti 3d": 77, "O 2p": 13, "Nb 4d": 8, "the rest": 3}, "shares_within_0.3_eV_of_the_conduction_band_bottom_percent": {"Ti 3d": 73, "Nb 4d": 19, "O 2p": 6, "the rest": 2}, "shares_of_the_highest_filled_state_percent": {"Ti 3d": 78, "O 2p": 15, "Nb 4d": 5, "the rest": 2}, "shares_of_the_lowest_empty_state_percent": {"Ti 3d": 72, "Nb 4d": 24, "O 2p": 3, "the rest": 1}}, "structure": {"cell": {"a": 18.656, "b": 6.01, "c": 4.665, "beta": 90.37}, "sites": [["Ti", "4e", 0.25, 0.25, 0], ["Ti", "4g", 0, 0.2426, 0], ["Ti", "4i", 0.1262, 0, 0.5067], ["Nb", "4i", 0.3761, 0, 0.5051], ["O", "4i", 0.0479, 0, 0.1942], ["O", "4i", 0.2009, 0, 0.8111], ["O", "4i", 0.2977, 0, 0.1961], ["O", "4i", 0.4514, 0, 0.8051], ["O", "8j", 0.0744, 0.2593, 0.705], ["O", "8j", 0.1758, 0.2581, 0.2982]], "relaxed_in": "r²SCAN+U (U = 1.4 eV on Ti)", "starting_structure": "a calculated one from the Alexandria database"}, "ground_state": {"method": "r²SCAN+U", "program": "our DFT code", "energy_above_hull_meV_per_atom": 6, "magnetic_order": "antiferromagnetic"}, "notes_on_the_results": {"notes": ["The remaining notes are on the crystal's structure and ground state.", "The electrons with a U may settle in several states, and this is the lowest that a search found in this cell."]}, "run_times": {"this_property": ["Our DFT code, r²SCAN+U single point with density of states (48 atoms, 4×4×4 k-mesh, 384-point k-mesh for the density of states, spin-polarised): 4.6 min on 16 vCPUs (AMD EPYC)."]}}